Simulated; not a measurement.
{"formula": "LaAgOS", "space_group": "P4/nmm", "property": "refractive index and optical absorption", "method": {"name": "r²SCAN by independent particles, moved to HSE06's gap, without excitons, local fields, phonons or spin–orbit coupling", "program": "dft", "known_error": "In our tests on 54 crystals with direct gaps over 1.2 eV, it missed the refractive index measured below the gap by 3% on average, while Abbe numbers were about a quarter too high, and absorption near the edge was often only half the measured."}, "notes": ["r²SCAN misplaces the f levels of La, so the transitions from or to them are unreliable.", "The onsets share the error of HSE06's gap. In our tests on 80 compounds of Cu or Ag, HSE06 missed the measured gap by 0.35 eV on average, and was usually too narrow.", "The remaining notes are on the crystal's structure and ground state.", "r²SCAN puts Cu's and Ag's filled d levels too high, so such a compound's gap is typically 0.6 to 1.1 eV too narrow, and can close."], "values": {"refractive_index_at_long_wavelengths": 2.46, "electronic_permittivity": 6.04, "refractive_index_at_589_nm": 2.62, "birefringence_at_long_wavelengths": 0.006, "birefringence_at_589_nm": 0.007, "abbe_number": null, "onset_of_direct_absorption_at_1_per_μm_eV": 2.42, "onset_above_band_gap_eV": 0.05, "onset_of_direct_absorption_at_10_per_μm_eV": 3.77, "direct_absorption_at_589_nm_per_μm": 0, "efficiency_of_an_ideal_solar_cell_0.5_μm_thick_by_direct_absorption_percent": 13.2}, "structure": {"origin_choice": 2, "cell": {"a": 4.069, "c": 9.099}, "sites": [["Ag", "2a", 0.75, 0.25, 0], ["La", "2c", 0.25, 0.25, 0.3646], ["O", "2b", 0.75, 0.25, 0.5], ["S", "2c", 0.25, 0.25, 0.8081]], "relaxed_in": "r²SCAN", "starting_structure": "a measured one from the Crystallography Open Database"}, "ground_state": {"method": "r²SCAN", "program": "dft", "energy_above_hull_meV_per_atom": 0, "magnetic_order": "none"}, "notes_on_the_results": {"notes": ["Every transition is moved up by 0.60 eV, which makes the least direct gap 2.38 eV, as in HSE06. That is also its band gap.", "The transition across r²SCAN's least direct gap, at Γ, is allowed: its Kane energy 2|p|²/m is 2.0 eV, as a mean over polarisations (2.9 across c and 0.00 along c). That is summed over the 2 transitions within about 0.03 eV of the lowest.", "Some polarisation reaches 1 per μm at 2.40 eV, and at 2.95 eV all of them do, a spread of 0.56 eV. By axis, it is first reached at 2.40 eV across c and 2.95 eV along c.", "Up to 9 eV, the mean ε₂, smoothed, has peaks of 8.0 at 5.2 eV, 6.6 at 6.8 eV and 8.8 at 8.0 eV.", "The mean index rises by 0.1643 from 656 to 486 nm, for an Abbe number of 9.9, which doesn't count, since the crystal absorbs at or near those wavelengths.", "Sunlight (AM1.5G) offers 7.8 mA/cm² above the band gap of 2.38 eV, of which a film 500 nm thick on a mirror, with no reflection at its front, absorbs 6.9. With only the radiative loss of a perfect absorber with that gap, a film's efficiency would be 13.2%."]}, "run_times": {"this_property": ["HSE06 single point (8 atoms, 64 k-points): 20 s on 16 vCPUs (AMD EPYC).", "r²SCAN single point with independent-particle optics, 2 runs (8 atoms, 100 k-points): 4 s (1 k-point for the optics, 38 empty bands) and 58 s (55 empty bands) on 4 vCPUs (AMD EPYC).", "Together these used 9.5 vCPU-minutes."]}}